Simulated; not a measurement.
{"step": "Co(cyclo[C(CHCH3)CHCHCHCH])(EtCp)* → Co(EtCp)* + cyclo[C(CHCH3)CHCHCHCH]*", "abbreviations": {"EtCp": "ethylcyclopentadienyl, C7H9"}, "face": "CoSi₂(111)", "about": "Part of a network of reactions for the thermal atomic layer deposition of CoSi2 on itself. The slab was cut from the crystal at rev-vdW-DF2's lattice (a = 5.349 Å), and is 10.7 Å thick, with its lowest 50% of atoms held and Si outermost. In rev-vdW-DF2 it had the lowest surface energy of 18 endings of 9 low-index faces that aren't polar, each in its smallest cell, at chemical potentials midway between those of the film's equilibria with its two neighbouring solids. In rev-vdW-DF2's tests of this slab with Cl, CO and an adatom, a finer k-mesh than the energies' moved an energy of adsorption by up to 0.02 eV (1.6%), a wider cell (where the site was the same) by 0.01 eV (1.2%), and more held layers by 0.09 eV (7.5%), where the percentages are of those energies' mean size.", "method": "Plane-wave PAW DFT in our DFT code. rev-vdW-DF2 made the structures and vibrations, from starts that learned potentials proposed, and r²SCAN+rVV10, optB88-vdW and RPBE are single points on those structures. optB88-vdW is close kin to rev-vdW-DF2, so their agreement shows little, and RPBE has no dispersion, so it binds large fragments too weakly. A star marks what is adsorbed. Each fragment is alone in its cell on a clean face, where a film that grows is crowded and rough. Energies are electronic, with no zero-point energy unless they say so. The slab is Co48Si96, with its lowest 72 atoms held, in a cell of 1.49 nm² by 30 Å, with a dipole correction. Its k-mesh is 2×2 shifted for structures and 3×3 shifted for energies, which are extrapolated from a Gaussian smearing of 0.2 eV. Each energy had a search for lower electronic states. rev-vdW-DF2's also tested for a magnet, and the other methods have spin only where it found one. Wavenumbers are with the slab held still, so by the reduced mass the stretch of a bond to one of its atoms is too low, by up to about half where that atom is much the lighter. Reactants and products are each at their lowest found, and apart, from runs that aren't among those timed here. Atoms count as bonded within 1.22 times the sum of their covalent radii plus 0.1 Å, and hollows of different stacking aren't told apart.", "search": "The learned potential PET-MAD began 32 scans, and refined the lowest, which it also tried at 24 other places. Another learned potential climbed from 32 copies of the lowest tops. DFT tried 2 of the lowest paths, and a lower one may exist. Moves between sites and conformers are taken to be faster than the step. One calculator jumped between all these structures, which is the likely cause of any warning on its trajectory's energy.", "known_errors": ["Against 15 barriers of small molecules on Ru, Rh, Ir and NiAl, derived from measurements (three are those of functionals that match molecular beams, one of them RPBE), the mean absolute error was 0.41 eV (46% of the mean size) in rev-vdW-DF2, 0.50 (55%) in r²SCAN+rVV10, 0.35 (39%) in optB88-vdW and 0.16 (18%) in RPBE. On average rev-vdW-DF2 put the 7 from the gas 0.56 eV (77%) too low, the 5 splittings on the surface 0.29 eV (31%) too low and the 3 recombinations 0.28 eV (22%) too high. In rev-vdW-DF2, 29 differences between them of over 0.2 eV (0.87 on average) were 58% off, and 86% had the right sign. So rev-vdW-DF2 missed our pass mark (0.2 eV and 25%, with differences under 50% off and 85% right in sign). RPBE met it. Trends between faces are barely tested. No measured case had a halogen, a precursor or a large ligand, or was on Mo or a silicide.", "In all 26 whole reactions that were checked against tabulated enthalpies (of metal halides, carbonyls and RuO₄), all four methods put the way from the gaseous precursor to the film too far uphill, by a mean 1.6 to 1.9 eV a molecule (47% to 57% of the mean size). Their spread doesn't show this error, and how it's shared among the steps is unknown.", "A random 162 steps were searched again on PET-MAD alone, about three times as hard and from another seed. In rev-vdW-DF2 its top was over 0.1 eV lower (about 14% of a typical barrier) in 24, and that much higher in 11. Only 10 of the lower ones were converged saddles that lead to the products, and those were at most 0.5 eV lower.", "As a test of the program alone, VASP made r²SCAN+rVV10 single points on the same structures for 1099 steps of smaller fragments without spin. Its barriers differed from our DFT code's by a mean 0.004 eV (0.6% of their mean size), and by at most 0.03."], "outcome": "The top is a saddle that was converged on DFT's forces, with a negative curvature along its mode. DFT relaxations from its two sides gave the structures before and after it. Those could stop at 0.05 eV/Å, so either may be a shelf and no true minimum. The saddle's mode hardly changes the reacting Co–C distance, so it's mainly another motion, such as a turn, a slide or an approach to the slab.", "top_above_the_reactants_eV": {"rev-vdW-DF2": 1.91, "r²SCAN+rVV10": 1.85, "optB88-vdW": 1.81, "RPBE": 2.02, "range": "0.21 eV, 11% of their mean size (0.10 eV without RPBE)"}, "reaction_energy_eV": {"rev-vdW-DF2": -1.44, "r²SCAN+rVV10": -1.64, "optB88-vdW": -1.27, "RPBE": -0.83, "range": "0.81 eV, 63% of their mean size (0.37 eV without RPBE)", "signs": "agree"}, "rates": {"about": "By transition-state theory, at kT/h over the highest in free energy of the top and the two sides, with no tunnelling, diffusion or count of equivalent paths. Where two fragments meet, a constant is per site, and is to be multiplied by both coverages. The adsorbate's atoms vibrate harmonically on a rigid slab, with imaginary modes and those under 50 cm⁻¹ raised to that, which understates the entropy of what is loosely bound.", "°C": [200, 300, 400], "forward": {"rev-vdW-DF2_zero_point_change_to_the_top_eV": -0.14, "rev-vdW-DF2_prefactor_over_the_top_at_300_°C_per_s": "1.1e+13", "log10_rate_constant_per_s": {"rev-vdW-DF2": [-5.8, -2.5, -0.1], "r²SCAN+rVV10": [-5.2, -2.0, 0.3], "optB88-vdW": [-4.8, -1.6, 0.6], "RPBE": [-7.1, -3.5, -1.0], "range": [2.3, 1.9, 1.6], "range_without_RPBE": [1.0, 0.9, 0.7]}}, "backward": {"rev-vdW-DF2_zero_point_change_to_the_top_eV": -0.08, "rev-vdW-DF2_prefactor_over_the_top_at_300_°C_per_s": "1.4e+13", "log10_rate_constant_per_s": {"rev-vdW-DF2": [-21.7, -15.6, -11.3], "r²SCAN+rVV10": [-23.2, -16.9, -12.4], "optB88-vdW": [-18.8, -13.2, -9.2], "RPBE": [-16.5, -11.3, -7.6], "range": [6.7, 5.6, 4.8], "range_without_RPBE": [4.4, 3.7, 3.2]}}}, "in_rev-vdW-DF2": {"apart": {"Co(cyclo[C(CHCH3)CHCHCHCH])(EtCp)*": "C to 1 Si", "Co(EtCp)*": "Co to 3 Co and 4 Si", "cyclo[C(CHCH3)CHCHCHCH]*": "C to 1 Si (×2); C to 1 Co"}, "along_the_path": {"before": {"eV_against_the_top_on_the_structures_mesh": -1.88, "parting_Co1–C27_Å": 2.02, "bonded": "C to 1 Si"}, "top": {"eV_against_the_top_on_the_structures_mesh": 0.0, "parting_Co1–C27_Å": 2.02, "bonded": "C to 1 Si (×2)"}, "after": {"eV_against_the_top_on_the_structures_mesh": -3.03, "parting_Co1–C27_Å": 4.99, "bonded": "Co to 3 Co and 4 Si; C to 1 Si (×2)"}}, "at_the_top": {"bonds_to_the_slab_Å": {"C22–Si(s)": [2.03], "C25–Si(s)": [2.01]}, "own_bonds_Å": {"C2–C6": 1.53, "Co1–C9": 2.08, "C6–C9": 1.5, "Co1–C10": 2.08, "C9–C10": 1.45, "Co1–C12": 2.07, "C10–C12": 1.42, "Co1–C14": 2.01, "C12–C14": 1.43, "Co1–C16": 2.05, "C9–C16": 1.43, "C14–C16": 1.44, "C18–C22": 1.53, "C22–C24": 1.46, "Co1–C25": 2.08, "C24–C25": 1.49, "Co1–H26": 1.74, "C25–H26": 1.17, "Co1–C27": 2.02, "C25–C27": 1.5, "C27–C29": 1.42, "C24–C31": 1.41, "C29–C31": 1.4}, "bader_charge_e": -0.66, "bader_charges_e": {"Co1": 0.63, "C2": 0.03, "C6": 0.07, "C9": -0.08, "C10": -0.12, "C12": -0.1, "C14": -0.11, "C16": -0.11, "C18": 0.02, "C22": -0.44, "C24": -0.01, "C25": -0.58, "C27": -0.18, "C29": -0.01, "C31": -0.04}, "work_function_eV": {"clean": 5.15, "with_it": 4.12}, "moment_of_the_cell_μB": 0.98, "largest_move_of_a_slab_atom_Å": 0.24, "wavenumbers_cm-1": "53i 32 37 53 64 69 77 86 111 127 142 184 217 222 231 246 249 300 331 341 375 407 440 452 479 554 560 581 611 613 689 719 757 777 792 797 806 813 839 849 867 869 876 888 910 954 965 999 1006 1030 1034 1036 1040 1048 1054 1061 1068 1158 1193 1215 1228 1242 1287 1288 1306 1328 1334 1344 1355 1360 1383 1398 1419 1430 1435 1444 1446 1447 1456 2265 2903 2922 2924 2933 2939 2984 2993 3010 3013 3019 3107 3120 3124 3129 3132 3141", "structure_Å": "Co1 0.00 0.00 3.32; C2 -1.23 -3.65 3.62; H3 -2.06 -4.36 3.77; H4 -0.31 -4.24 3.49; H5 -1.41 -3.13 2.66; C6 -1.13 -2.66 4.77; H7 -2.10 -2.15 4.93; H8 -0.93 -3.22 5.71; C9 -0.06 -1.62 4.62; C10 1.11 -1.69 3.77; H11 1.34 -2.49 3.07; C12 1.89 -0.52 3.97; H13 2.81 -0.27 3.44; C14 1.19 0.31 4.90; H15 1.51 1.30 5.24; C16 0.01 -0.38 5.33; H17 -0.74 -0.02 6.03; C18 -4.93 -0.87 2.87; H19 -5.61 -0.02 2.70; H20 -5.48 -1.79 2.63; H21 -4.66 -0.89 3.94; C22 -3.68 -0.76 2.00; H23 -3.09 -1.70 2.02; C24 -2.81 0.38 2.28; C25 -1.39 0.53 1.86; H26 -0.78 -0.47 1.84; C27 -0.86 1.70 2.66; H28 -0.02 2.31 2.31; C29 -2.00 2.30 3.25; H30 -1.99 3.26 3.76; C31 -3.15 1.52 3.03; H32 -4.13 1.73 3.44; Si(s) -4.23 -0.83 0.04; Si(s) -1.07 0.99 -0.07"}}, "notes": ["Whatever has over nine atoms other than H is in a wider cell than the rest. Each energy is taken against its own cell's clean slab."], "run_times": ["a search for a fragment's poses with the learned potential PET-MAD (176 atoms): 2,260 s on 16 vCPUs (AMD EPYC).", "a search for a step's saddles with the learned potential PET-MAD (176 atoms): 5,925 s on 16 vCPUs (AMD EPYC).", "rev-vdW-DF2 search for a saddle and its ends in our DFT code, with the learned potential PET-MAD choosing the steps, 2 runs (176 atoms): 3,459 to 8,490 s each on 16 vCPUs (AMD EPYC).", "rev-vdW-DF2 relaxation of a slab in our DFT code (144 atoms): 66 s on 16 vCPUs (AMD EPYC).", "rev-vdW-DF2 single point on a slab in our DFT code, with a search for lower electronic states, 2 runs (144 atoms): 41 to 635 s each on 16 vCPUs (AMD EPYC).", "r²SCAN+rVV10 single point on a slab in our DFT code, with a search for lower electronic states (144 atoms): 256 s on 16 vCPUs (AMD EPYC).", "optB88-vdW single point on a slab in our DFT code, with a search for lower electronic states (144 atoms): 76 s on 16 vCPUs (AMD EPYC).", "RPBE single point on a slab in our DFT code, with a search for lower electronic states (144 atoms): 65 s on 16 vCPUs (AMD EPYC).", "searches for saddles and their ends with a learned potential, and not DFT (176 atoms): 40 s on one shared H100.", "rev-vdW-DF2 single point on a slab in our DFT code, with a search for lower electronic states (176 atoms): 412 s on 32 vCPUs (Intel Xeon).", "r²SCAN+rVV10 single point on a slab in our DFT code, with a search for lower electronic states (176 atoms): 693 s on 32 vCPUs (AMD EPYC).", "optB88-vdW single point on a slab in our DFT code, with a search for lower electronic states (176 atoms): 376 s on 32 vCPUs (AMD EPYC).", "RPBE single point on a slab in our DFT code, with a search for lower electronic states (176 atoms): 389 s on 32 vCPUs (AMD EPYC).", "rev-vdW-DF2 force constants of an adsorbate by finite differences in our DFT code, 6 runs (176 atoms): 1,501 to 6,072 s each on 16 vCPUs (AMD EPYC, Intel Xeon)."]}